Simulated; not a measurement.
{"reaction": "AlMeCl2(AsH3) → AlMeCl2 + AsH3", "what": "Loss of AsH3 from (arsine)dichloro(methyl)aluminium as a neutral molecule, in the gas", "ligands": {"Me": "methyl", "AsH3": "arsine"}, "about": "Each species is calculated as one uncharged molecule in vacuum, in its lowest form found, whatever its form in a real solid, liquid or vapour. Molecules are chosen to fill series, and some have never been made.", "series": ["Loss of L from AlMeCl2L as a neutral molecule, in the gas"], "method": {"program": "The DFT code, in Gaussian basis sets, with all electrons and scalar relativity (X2C).", "structures": "Shapes, conformers and spins were searched with the learned potential OrbMol-v2. The lowest few of each spin were then relaxed in PBE0-D3(BJ), which also gave the harmonic vibrations. That used x2c-TZVPPall on C and H, and the energies' basis on other atoms.", "energies": "Single points on those structures, each with a search for lower electronic states, in x2c-TZVPPall (quadruple zeta from K on) with added diffuse functions, and with no counterpoise correction. Open shells are unrestricted, and so is a singlet where that lowers it. Each species has the spin that is lowest in ωB97M-V, which is the main method. ωB97M(2) is a double hybrid.", "CCSD(T)": "On restricted Hartree–Fock orbitals, in x2c-TZVPPall, plus MP2's change on going to x2c-QZVPPall with added diffuse functions. Hf to Hg instead have cc-pwCVTZ-PP and cc-pwCVQZ-PP, with core potentials. The valence is correlated, with any shells just under it, and the rest is frozen. It isn't extrapolated to a complete basis.", "thermal_terms": "An ideal gas at 1 bar, of rigid rotors with PBE0-D3(BJ)'s unscaled harmonic vibrations. The entropy of modes under about 100 cm⁻¹ is damped by Grimme's formula. Only one conformer counts, so entropies and free energies of floppy molecules are rough. All the methods share these terms, and the spin–orbit shift.", "charges_and_bond_orders": "Intrinsic charges and spin populations come from the DFT code's own form of intrinsic atomic orbitals, and bond orders are Wiberg–Mayer indices in similar orbitals.", "spin_orbit_coupling": "Only degenerate radicals' first-order lowering is counted, from their PBE0 orbitals, or for a free atom from the DFT code's built-in PBE atom."}, "check_against_measurements": "On 25 measured binding enthalpies of neutral ligands (mostly CO on transition metals, and amines and ethers on group 13), ωB97M-V is off by a mean of 13 kJ/mol (12%), and misses the marks that were set beforehand. Its changes between like molecules are 52% off, and 23 of the 27 clear ones have the right sign. The other methods' mean errors are PBE0-D3(BJ) 14% (a miss), r²SCAN-D4 17% (a miss), ωB97M(2) 27% (a miss), CCSD(T) 9.9% on 18. CCSD(T)'s leaves out 2 cases with a free Cu atom or opposed spins, withheld by a rule made after this check showed that such values can be far off.", "check_of_the_search": "Of 139 random reactions that were searched again, with 2.5 times the effort and other random starts, 0 of 263 species and 2 of 32 saddles came out over 4 kJ/mol lower. The largest fall in a barrier was 41 kJ/mol (13%). The reaction enthalpies moved by a mean of 0.1 kJ/mol (0.04%). That leaves out 1 whose repeat hadn't ended.", "products_less_reactants": {"enthalpy_at_298_K_kJ_per_mol": {"ωB97M-V": 44.2, "PBE0-D3(BJ)": 53.1, "r²SCAN-D4": 47.3, "ωB97M(2)": 45.9, "CCSD(T)": 44.4}, "agreement": "The 5 values agree on its sign. They span 9 kJ/mol, or 20% of ωB97M-V's.", "its_parts_kJ_per_mol": {"ωB97M-V electronic energy": 50.9, "spin–orbit shift": 0.0, "PBE0-D3(BJ) zero-point energy": -7.0, "heating to 298 K": 0.2}, "PBE0-D3(BJ)_entropy_at_298_K_J_per_mol_K": 144, "ωB97M-V_Gibbs_energy_at_1_bar_kJ_per_mol": {"298 K": 1, "500 K": -29, "700 K": -59}, "D3(BJ)_dispersion's_part_of_PBE0's_value_kJ_per_mol": 12.0}, "the_broken_bond_in_PBE0-D3(BJ)": {"ligand": "AsH3", "distances_Å": {"Al–As": 2.631}, "bond_order": 0.47, "relaxed_force_constant_N_per_m": 49, "ligand's_intrinsic_charge_e": 0.29, "ligand's_Bader_charge_e": 0.05, "electronic_energy_to_part_the_unrelaxed_fragments_kJ_per_mol": 82, "their_relaxation_afterwards_kJ_per_mol": {"the rest": -16, "the ligand": -7}}, "ceilings_on_the_rate": {"method": "A rough ceiling, as no path was searched: the equilibrium constant, times the rate at which the two products would rejoin if every collision of hard spheres 5 Å across did so, and at most kT/h. A barrier to rejoining, a change of spin or the need to line up makes the real rate lower, perhaps by powers of ten. It's the forward rate alone, in the high-pressure limit, so a small molecule at a reactor's pressure can be far slower, and a surface far faster. The rates aren't checked against measurements, and an error of 10 kJ/mol changes one 8-fold at 300 °C. The methods share their entropies, whose error can be tenfold too, and isn't in the spread.", "200 °C": {"log10_of_the_rate_per_s": {"ωB97M-V": 12.5, "PBE0-D3(BJ)": 11.5, "r²SCAN-D4": 12.2, "ωB97M(2)": 12.4, "CCSD(T)": 12.5}, "spread_across_methods_in_powers_of_ten": 1.0, "in_ωB97M-V": {"set_by": "the products' parting", "ΔH_kJ_per_mol": 42, "log10_of_the_prefactor_of_exp(−ΔH/RT)_per_s": 17.1}}, "300 °C": {"log10_of_the_rate_per_s": {"ωB97M-V": 13.1, "PBE0-D3(BJ)": 12.6, "r²SCAN-D4": 13.1, "ωB97M(2)": 13.1, "CCSD(T)": 13.1}, "spread_across_methods_in_powers_of_ten": 0.5, "at the cap that kT/h sets": ["ωB97M-V", "r²SCAN-D4", "ωB97M(2)", "CCSD(T)"]}, "400 °C": "In every method it's at the cap that kT/h sets, 10^13.1 per s, so the energies don't limit it."}, "species": [{"species": "AlMeCl2(AsH3)", "name": "(arsine)dichloro(methyl)aluminium", "formula": "CH6AlAsCl2", "spin": "singlet", "starts_relaxed": {"by the learned potential": 32, "by DFT, until clearly higher": 2}, "in_PBE0-D3(BJ)": {"bonds_to_the_centre": [{"ligand": "Me", "count": 1, "distances_Å": {"Al–C": 1.938}, "bond_order": 0.81, "relaxed_force_constant_N_per_m": 240, "ligand's_intrinsic_charge_e": -0.38}, {"ligand": "Cl", "count": 2, "distances_Å": {"Al–Cl": 2.125}, "bond_order": 0.85, "relaxed_force_constant_N_per_m": 215, "ligand's_intrinsic_charge_e": -0.41}, {"ligand": "AsH3", "count": 1, "distances_Å": {"Al–As": 2.631}, "bond_order": 0.47, "relaxed_force_constant_N_per_m": 49, "ligand's_intrinsic_charge_e": 0.29}], "angles_degrees": {"As–Al–C": [105], "As–Al–Cl": [95], "C–Al–Cl": [119], "Cl–Al–Cl": [115]}, "centre's_charge_e": {"intrinsic": 0.91, "Bader": 2.35}, "dipole_moment_D": 4.67, "highest_filled_level_eV": -8.09, "orbital_gap_eV": 7.15, "zero_point_energy_kJ_per_mol": 165.9, "entropy_at_298_K_J_per_mol_K": 422, "strongest_harmonic_infrared_bands_[cm⁻¹,km/mol]": [[527, 97], [661, 96], [682, 66], [699, 83], [2272, 66]], "atoms_Å": "Al 0.000 0.000 0.000; C -1.306 -1.372 0.411; H -2.317 -1.060 0.142; H -1.304 -1.583 1.484; H -1.083 -2.309 -0.105; Cl 2.066 -0.495 0.011; Cl -0.430 2.024 0.483; As -0.146 0.344 -2.605; H -1.402 0.839 -3.262; H 0.798 1.370 -3.156; H 0.167 -0.768 -3.565"}}, {"species": "AlMeCl2", "name": "dichloro(methyl)aluminium", "formula": "CH3AlCl2", "spin": "singlet", "starts_relaxed": {"by the learned potential": 24, "by DFT, until clearly higher": 3}, "in_PBE0-D3(BJ)": {"bonds_to_the_centre": [{"ligand": "Me", "count": 1, "distances_Å": {"Al–C": 1.927}, "bond_order": 0.84, "relaxed_force_constant_N_per_m": 249, "ligand's_intrinsic_charge_e": -0.35}, {"ligand": "Cl", "count": 2, "distances_Å": {"Al–Cl": 2.09}, "bond_order": 0.95, "relaxed_force_constant_N_per_m": 259, "ligand's_intrinsic_charge_e": -0.37}], "angles_degrees": {"C–Al–Cl": [121, 122], "Cl–Al–Cl": [116]}, "centre's_charge_e": {"intrinsic": 1.09, "Bader": 2.35}, "dipole_moment_D": 2.06, "highest_filled_level_eV": -8.89, "orbital_gap_eV": 7.95, "zero_point_energy_kJ_per_mol": 101.7, "entropy_at_298_K_J_per_mol_K": 343, "strongest_harmonic_infrared_bands_[cm⁻¹,km/mol]": [[421, 20], [569, 106], [664, 36], [701, 89], [720, 125]], "atoms_Å": "Al 0.000 0.000 0.000; C -1.059 0.596 1.495; H -0.999 -0.094 2.337; H -2.108 0.681 1.201; H -0.736 1.586 1.824; Cl 0.456 1.287 -1.582; Cl 0.739 -1.949 -0.143"}}, {"species": "AsH3", "name": "arsine", "formula": "H3As", "smiles": "[AsH3]", "spin": "singlet"}], "run_times": ["search over shapes, conformers and spins, with the learned potential OrbMol-v2, 3 runs (4 to 11 atoms): 18 to 70 s each on 4 vCPUs (AMD EPYC).", "PBE0-D3(BJ) relaxations and vibrations, in the DFT code, 3 runs (4 to 11 atoms): 25 to 190 s each on 4 vCPUs (AMD EPYC).", "single points in four functionals, with PBE0's charges and bond orders, in the DFT code, 3 runs (4 to 11 atoms): 11 to 133 s each on 4 vCPUs (AMD EPYC).", "CCSD(T) in a triple-zeta basis, and MP2 in a quadruple-zeta one, in the DFT code (11 atoms): 43 s on 16 vCPUs (AMD EPYC).", "CCSD(T) in a triple-zeta basis, and MP2 in a quadruple-zeta one, in the DFT code (7 atoms): 20 s on 8 vCPUs (AMD EPYC).", "CCSD(T) in a triple-zeta basis, and MP2 in a quadruple-zeta one, in the DFT code (4 atoms): 5 s on 4 vCPUs (AMD EPYC).", "PBE0-D3(BJ) single points of the two unrelaxed fragments, in the DFT code (7 atoms): 10 s on 4 vCPUs (AMD EPYC)."]}